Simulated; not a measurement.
{"formula": "Cu2MgO4", "space_group": "Fd-3m", "property": "magnetic ordering temperature, exchange couplings and magnons", "method": {"name": "r²SCAN fit to collinear orders' energies, with a classical Monte Carlo", "program": "The DFT code and UppASD 6.0.2", "known_error": "Our tests had too few crystals with such spins to give its error."}, "notes": ["These values belong to the calculated collinear order, which may well not be the real one, and another order would have others.", "The couplings are from the energies of collinear orders, with the relaxed crystal held. 11 runs were made, in cells of up to 28 atoms. The k-meshes have 64 to 125 points.", "This fit gave KCuF₃ five times its measured temperature, so with spins on Cu its temperatures may be far too high.", "The model leaves out anisotropy, which can hold a collinear order against a small gain.", "The Curie–Weiss temperature is much rougher than an ordering temperature, and can have the wrong sign where couplings compete.", "A coupling's neighbours are the number of such pairs that an atom of its first site has, on average.", "With the same couplings, quantum spins S would have mean-field and Curie–Weiss temperatures (S + 1)/S times as large as these classical ones.", "The remaining notes are on the crystal's structure and ground state.", "r²SCAN can choose the wrong magnetic order, or give one to a crystal that really has none."], "caution": "The crystal's structure or ground state is in some doubt; see the notes after the results.", "structure": {"origin_choice": 2, "cell": {"a": 8.295}, "sites": [["Cu", "16c", 0, 0, 0], ["Mg", "8b", 0.375, 0.375, 0.375], ["O", "32e", 0.2386, 0.2386, 0.2386]], "relaxed_in": "r²SCAN", "starting_structure": "a calculated one from the Materials Project"}, "values": {"curie_temperature_K": null, "mean_field_temperature_K": null, "curie_weiss_temperature_K": 293, "model_keeps_the_order": false, "magnon_bandwidth_meV": null, "mean_spins_with_what_they_induce_μB": {"Cu": 2.0}, "chief_couplings": [{"pair": "Cu–Cu", "distance_Å": 2.93, "neighbours": 6, "J_meV": 18.6}, {"pair": "Cu–Cu", "distance_Å": 5.08, "neighbours": 12, "J_meV": 0.7}, {"pair": "Cu–Cu", "distance_Å": 5.87, "neighbours": 6, "J_meV": -5.6}, {"pair": "Cu–Cu", "distance_Å": 5.87, "neighbours": 6, "J_meV": -1.8}]}, "ground_state": {"method": "r²SCAN", "program": "dft", "energy_above_hull_meV_per_atom": 24, "magnetic_order": "ferromagnetic"}, "notes_on_the_results": {"notes": ["They are fitted to E = −Σ J e·e over pairs of unit vectors, so a positive J favours parallel spins. There are 5 couplings, out to 6.6 Å, which take in those of longer bonds. Of the couplings, 1 is too small to tell from none, and taken as none. The fit misses the energies by 0.27 meV per spin, where those energies span 80 meV per spin.", "All of one atom's couplings add up to: Cu +75.8 meV.", "Cooled in UppASD, the model ends in a spiral with a period of about 18 Å, 1.6 meV per spin below this order. That gain is 4.1% of the cooled state's energy. In that state the Cu–Cu pairs at 2.93 Å that are parallel in this order have a mean cosine of +0.83, and the Cu–Cu pairs at 5.87 Å that are parallel in this order have a mean cosine of +0.41.", "In a classical Monte Carlo (UppASD) the cooled state orders at 60 K, against 306 K in mean field. Since that state isn't the collinear order that was calculated, neither of its temperatures is given as a value.", "The remaining notes are on the crystal's structure and ground state.", "The crystal's relaxation began in space group C2/m with 14 atoms in the primitive cell, and ended within 0.03 Å of the higher symmetry of space group Fd-3m.", "Another structure of this formula, one from the Materials Project in space group I4_1/a, lies 12 meV per atom below the crystal.", "Without a U, the gap in r²SCAN of a compound with moments on an open d shell can be several times too narrow."]}, "run_times": {"this_property": ["r²SCAN single point, 6 runs (spin-polarised): from 13 s (14 atoms, 5×5×5 k-mesh) to 42 s (28 atoms, 64 k-points) on 4 vCPUs, summing to 2.5 min.", "r²SCAN single point, 5 runs (28 atoms, 64 k-points, spin-polarised): 8 to 22 s each on 16 vCPUs, summing to 75 s.", "UppASD, classical Heisenberg Monte Carlo temperature scan with the model's ground state (4 spins and 60 couplings per cell, supercells of some thousands of spins): 62 s on 16 vCPUs (AMD EPYC).", "Together these used 47 vCPU-minutes."]}}